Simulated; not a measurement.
{"formula": "CsHg2MnBr8", "space_group": "P-1", "property": "band gap", "method": {"name": "HSE06, without phonons or spin–orbit coupling, but for the values that name the coupling", "program": "dft", "known_error": "We have no test on such magnets, and in our tests on 44 magnetic insulators of 3d metals HSE06 missed the measured gap by 0.7 eV on average."}, "notes": ["The least direct gap is taken within one spin.", "HSE06's band edges were sought on its k-mesh, at points where the ground state's bands lie at or near their edges, and where its own levels pointed to a narrower gap. So a place that symmetry doesn't fix is usually taken from those bands, and is only rough.", "HSE06 can hold up moments and open a false gap in a compound that is really a metal, as many with one d electron or a mixed valence are.", "That is with the moments along c, and is only an estimate, since a magnet's band edges may be other states in the two methods.", "Coordinates of k are in the reciprocal axes of the conventional cell.", "The remaining notes are on the crystal's structure and ground state.", "r²SCAN+U+rVV10 can choose the wrong magnetic order, or give one to a crystal that really has none."], "caution": "The crystal's structure or ground state is in some doubt; see the notes after the results.", "structure": {"cell": {"a": 6.844, "b": 6.688, "c": 8.67, "alpha": 73.59, "beta": 83.59, "gamma": 80.65}, "sites": [["Cs", "1a", 0, 0, 0], ["Hg", "2i", 0.4522, 0.5018, 0.7806], ["Mn", "1g", 0, 0.5, 0.5], ["Br", "2i", 0.0629, 0.5672, 0.7811], ["Br", "2i", 0.2221, 0.1712, 0.5606], ["Br", "2i", 0.2903, 0.7176, 0.3658], ["Br", "2i", 0.4715, 0.2031, 0.0981]], "relaxed_in": "r²SCAN+U+rVV10 (U = 1.7 eV on Mn)", "starting_structure": "a calculated one from the Alexandria database"}, "values": {"band_gap_eV": 1.17, "gap_type": "indirect", "valence_top_at": "near k = (−0.21, 0.08, 0.47)", "conduction_bottom_at": "zone-boundary point k = (0.5, 0.5, 0)", "least_direct_gap_eV": 1.34, "least_direct_gap_at": "zone-boundary point k = (0.5, 0.5, 0.5)", "band_gap_with_spin_orbit_eV": 1.15, "sizes_of_the_largest_moments_within_atomic_spheres_μB": {"Mn": 3.94}}, "ground_state": {"method": "r²SCAN+U+rVV10", "program": "dft", "energy_above_hull_meV_per_atom": 46, "band_gap_eV": 0.45, "band_gap_with_spin_orbit_eV": 0.43, "magnetic_order": "ferromagnetic", "kind_of_order_is_decided_in_this_method": false}, "notes_on_the_results": {"notes": ["Both edges belong to the majority spin.", "The gap with spin–orbit coupling is HSE06's, less the 0.02 eV that the coupling takes from the gap in r²SCAN+U+rVV10 on this structure.", "The remaining notes are on the crystal's structure and ground state.", "The crystal's relaxation moved far from the starting structure.", "The magnetic order is undecided, since the lowest states are too close to rank with confidence.", "The gap depends on the order: in r²SCAN+U+rVV10 and on the same k-points, another state, with opposed spins and no net moment, has a gap that is 0.11 eV wider."]}, "run_times": {"this_property": ["HSE06 single point with band energies (12 atoms, 3×3×3 k-mesh, bands at 8 k-points, spin-polarised): 27 s on 16 vCPUs (AMD EPYC)."]}}